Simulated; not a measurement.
{"formula": "Y3CuSnS7", "space_group": "P6_3", "property": "surface energy and band edges", "of": {"face": "(1 1 -2 0)", "termination": "half a plane of Cu2Sn2S2, with YS2 at 0.20 Å beneath it as cut"}, "method": {"name": "r²SCAN on a slab, with HSE06 for the band edges that are marked so", "program": "dft", "known_error": "In our tests on ten faces, ionisation energies were on average 0.4 eV off in HSE06 and 0.8 in r²SCAN, and up to 1.1 and 1.7 too low (MgO), and seven faces' affinities 0.3 and 0.4 eV off on average, and up to 0.9 and 1.2; the surface energy is untested."}, "notes": ["The band edges are the crystal's own, and leave out the face's states in the gap.", "The cut leaves half of one plane on each side, and a face that ends in a whole plane can have very different values.", "The slab is bare and stoichiometric. A learned potential (PET-OMat) chose its cut and starting positions, from which r²SCAN relaxed it, with its middle held. A reconstruction may have been missed.", "The values leave out spin–orbit coupling.", "The remaining notes are on the crystal's structure and ground state.", "r²SCAN puts Cu's and Ag's filled d levels too high, so such a compound's gap is typically 0.6 to 1.1 eV too narrow, and can close."], "caution": "Some of these results are doubtful; see the notes after them.", "values": {"surface_energy_J_per_m2": 0.83, "ionisation_energy_eV": 5.98, "electron_affinity_eV": 4.14, "ionisation_energy_hse06_eV": 6.47, "electron_affinity_hse06_eV": 3.92, "gap_at_face_eV": 1.42, "filled_surface_states_above_valence_top_eV": 0.43, "tensile_surface_stress_averaged_over_directions_N_per_m": 0.0, "outer_atoms_move_out_from_slab_middle_A": {"Cu": -0.77, "Sn": -0.63, "S": 0.17}}, "structure": {"cell": {"a": 9.736, "c": 6.259}, "sites": [["Y", "6c", 0.1526, 0.3602, 0], ["Cu", "2a", 0, 0, 0.3847], ["Sn", "2b", "1/3", "2/3", 0.5648], ["S", "2b", "1/3", "2/3", 0.184], ["S", "6c", 0.0831, 0.5612, 0.7449], ["S", "6c", 0.1161, 0.2607, 0.4173]], "relaxed_in": "r²SCAN", "starting_structure": "a calculated one from the Materials Project", "slab": {"atoms": 120, "thickness_A": 24.3, "surface_cell": {"a": 6.26, "b": 16.86, "gamma": 90.0}}}, "ground_state": {"method": "r²SCAN", "program": "dft", "energy_above_hull_meV_per_atom": 15, "magnetic_order": "none"}, "notes_on_the_results": {"notes": ["Relaxing forms new S–S bonds of 2.12 Å.", "It moves Cu atoms by up to 1.2 Å, so the values are of a face that has rearranged, and may no longer end as it was cut.", "The surface stress isn't converged with thickness: a thinner slab gives 0.4 N/m.", "The cut breaks 9.5 Y–S (2.72 to 2.90 Å), 3.8 Sn–S (2.38 to 2.40 Å) and 1.9 Cu–S (2.21 Å) bonds per nm², besides 3.8 Y–Cu (3.13 Å) contacts, for the two new faces together.", "Another cut of this face gives 0.78 J/m²."]}, "run_times": {"this_property": ["The learned potential PET-OMat, first guess at the structure, which DFT may not use (24 atoms): 10 s on 4 vCPUs (AMD EPYC).", "The learned potential PET-OMat, screening and relaxations of candidate slabs, 5 runs (at most 128 atoms): from 74 s (1 face) to 7.8 min (13 faces) on 16 vCPUs, summing to 14 min.", "r²SCAN relaxation in a fixed cell, 8 runs (cell with vacuum): from 17 s (48 atoms, 6 k-points, 6 steps) to 2.3 min (120 atoms, 3 k-points, 8 steps) on 16 vCPUs, summing to 9.3 min.", "r²SCAN single point, 25 runs: from 15 s (72 atoms, 2 k-points, cell with vacuum) to 20 min (144 atoms, 24 k-points, cell with vacuum) on 16 vCPUs, summing to 88 min.", "r²SCAN single point, 7 runs: from 29 s (24 atoms, 36 k-points) to 67 s (24 atoms, 42 k-points) on 4 vCPUs (Intel Xeon), summing to 5.9 min.", "r²SCAN single point with band energies, 4 runs (bands at 14 k-points, cell with vacuum): from 2.5 min (72 atoms, 12 k-points) to 7.9 min (120 atoms, 8 k-points) on 16 vCPUs (Intel Xeon), summing to 20 min.", "r²SCAN single point with band energies (24 atoms, 36 k-points, bands at 1 k-point): 27 s on 4 vCPUs (Intel Xeon).", "HSE06 single point with band energies (24 atoms, 36 k-points, bands at 2 k-points): 65 s on 16 vCPUs (AMD EPYC).", "HSE06 single point, 4 runs (cell with vacuum): from 79 s (48 atoms, 4 k-points) to 2.3 min (72 atoms, 2 k-points) on 16 vCPUs (Intel Xeon), summing to 7.2 min.", "Together these used 38 vCPU-hours.", "These runs were for 9 cuts of its faces together."]}}